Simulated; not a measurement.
{"formula": "Zr3Sn2Se8", "space_group": "C2/m", "property": "point defect", "of": {"defect": "interstitial Zr"}, "method": {"name": "HSE06 supercell at one k-point, with the atoms held where r²SCAN+rVV10 left them after a search in PBEsol, and corrected for its size", "program": "VASP 6.6.1, with our DFT code for the band gap and the permittivities, and pydefect 0.10.1 for the correction"}, "notes": ["Charges from +4 to +2 were calculated, in a supercell of 52 atoms whose images lie 10.2 Å apart. There, at one mean-value k-point, away from Γ, VASP relaxed nine defect structures with PBEsol, and then, with r²SCAN+rVV10, the best at each charge that the defect held. A relaxation stops, often at its first step in the second functional, once it is predicted to gain under 4 meV more in the first or 8 meV in the second, and that gain is counted. One that runs out of steps may have up to 50 meV left. The size correction (after Kumagai and Oba) uses a static permittivity of 35 to 97 by axis.", "Where Zr has a partly filled d or f shell, its levels are less sure, since its structures and spins come from semilocal functionals, and a hybrid too can misplace such a shell.", "Each charge's spin was chosen at a k-point that splits degenerate levels, and in PBEsol unless another came close there, so a higher one may be the true one. Only its likeliest places were calculated, so a lower one may have been missed. Only the nearest neighbours are listed, so longer bonds may be left out."], "caution": "Some of these results are doubtful; see the notes after them.", "values": {"host_band_gap_eV": 0.9}, "structure": {"cell": {"a": 14.494, "b": 7.68, "c": 6.749, "beta": 107.25}, "sites": [["Zr", "2a", 0, 0, 0], ["Zr", "4h", 0, 0.2623, 0.5], ["Sn", "4i", 0.2513, 0, 0.8341], ["Se", "4i", 0.1093, 0, 0.3982], ["Se", "4i", 0.3835, 0, 0.5614], ["Se", "8j", 0.1119, 0.2426, 0.9013]], "relaxed_in": "r²SCAN+rVV10", "starting_structure": "a calculated one from the Alexandria database"}, "ground_state": {"method": "r²SCAN+rVV10", "program": "our DFT code", "energy_above_hull_meV_per_atom": 82, "magnetic_order": "none"}, "notes_on_the_results": {"notes": ["VASP then ran HSE06 on three of the defect's structures and on the perfect cell, with the atoms held. Those are the states that were stable in r²SCAN or might become so, with any other spin that lay lowest in PBEsol but that neither of the two could hold, and the hybrid hasn't tested any other charge. The valence-band top is the perfect cell's highest level, moved by r²SCAN's step from its k-point to the true top, and the gap of 0.9 eV is HSE06's by our DFT code. These values leave out spin–orbit coupling, which hardly changes the ground state's gap.", "A carrier is widely spread in the hybrid. In so small a cell its exchange with itself and the size correction then make its level too deep, so that isn't settled.", "As the Fermi level rises through the gap, the defect's charge seems to go from +4 to +3, then +2, then +1, then 0. (+4/+3) isn't settled, and came out 0.84 eV above the valence-band top and 0.06 eV below the conduction-band bottom. (+3/+2) isn't settled: at a charge of +2, a further electron may well be held like the one before it, but this method can't show by how much. (+2/+1) isn't settled: at a charge of +2, a further electron may well be held like the one before it, but this method can't show by how much. (+1/0) isn't settled: at a charge of +1, a further electron may well be held like the one before it, but this method can't show by how much. It isn't known whether the defect can turn negative.", "Counting from the valence-band top, the study from r²SCAN+rVV10's energies, in the same gap, has (+4/+3) shallow, about 0.034 eV from the conduction-band bottom by a hydrogen-like model; (+3/+2) shallow, about 0.019 eV from the conduction-band bottom by a hydrogen-like model; (+2/+1) shallow, under 0.01 eV from the conduction-band bottom by a hydrogen-like model; (+1/0) shallow, under 0.01 eV from the conduction-band bottom by a hydrogen-like model.", "At a charge of +4, it has 6 Se at 2.70 Å. At a charge of +3, with one unpaired electron, it has 6 Se at 2.71 Å.", "At a charge of +3 a carrier has a wide orbital, which in so small a cell gains up to 0.09 eV too much by exchange with itself, so it may be bound that much less.", "These further numbers aren't settled. By HSE06's own states, at +4, +3 and +2, (+3/+2) lies 0.01 eV inside the conduction band. The energy of so spread an electron depends on the cell. At its one k-point, the perfect crystal's lowest empty level lies 0.22 eV above the conduction-band bottom, and the electron gains up to 0.09 eV by exchange with itself.", "The remaining notes are on the crystal's structure and ground state.", "At its size, the gap in r²SCAN+rVV10 is typically 20 to 40% too narrow, by our tests, and can be under half the real one."], "on_the_method": {"known_error": "This sort of defect wasn't checked systematically, but donors' levels deeper than 0.1 eV were 0.3 eV from measured ones on average, and anion vacancies' 0.5 eV."}}, "run_times": {"this_property": ["Our DFT code, r²SCAN single point, 2 runs (13 atoms): 13 s (30 k-points) and 20 s (120 k-points) on 4 vCPUs (Intel Xeon).", "Our DFT code, r²SCAN single point with band energies, 2 runs (13 atoms, 72 k-points): 12 s (bands at 37 k-points) and 16 s (bands at 117 k-points) on 16 vCPUs (AMD EPYC).", "Our DFT code, r²SCAN single point with band energies, 2 runs (13 atoms): 17 s (60 k-points, bands at 4 k-points) and 19 s (72 k-points, bands at 17 k-points) on 4 vCPUs.", "Our DFT code, HSE06 single point with band energies (13 atoms, 48 k-points, bands at 3 k-points): 7.1 min on 16 vCPUs (Intel Xeon).", "Our DFT code, r²SCAN DFPT Γ-point phonons, permittivity and Born charges with their ground state (13 atoms, 72 k-points, 252-point k-mesh for the density and further k-points of its own for the field's response): 5.4 min on 16 vCPUs (Intel Xeon).", "pydefect, finite-size charge corrections, 16 runs: 2 to 3 s each on 4 vCPUs, summing to 38 s.", "Its runs, timed or not, include those on the perfect crystal, and the semilocal search for the defect's structures."]}}